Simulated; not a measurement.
{"formula": "YZn11", "space_group": "I4_1/amd", "property": "optical response and colour of a metal", "method": {"name": "r²SCAN", "program": "dft", "known_error": "In our tests on 21 metals, its reflectance near 633 nm missed the measured one by 4 percentage points in the median, but by 19 to 28 in copper, TiN and AuAl₂, and in an earlier test by 38 in VN."}, "notes": ["The spectrum is that of independent particles, without local fields or spin–orbit coupling. The free electrons' damping isn't calculated, but taken as 0.1 eV. The transitions between bands are smeared by 0.1 eV, and their lifetimes, which would smooth peaks and dips, are left out.", "A reflectance is a flat surface's at normal incidence, and the colour is that of its mirror reflection in daylight. They and ε are means over polarisations. The film is free-standing and has that mean ε, and the sunlight is AM1.5G. The sphere is far smaller than the wavelength, and a value for a range is a mean over photon energy.", "The lowest plasmon is taken as the first energy at which ε₁ rises through zero with an ε₂ under 2, or under 5 if that zero is sharp. The strongest peak of energy loss can lie far higher. Over 8 eV ε₁ often grazes zero, so the plasmon can be many eV wide, and another zero could have counted. Its energy hasn't been tested against measurement."], "values": {"unscreened_plasma_energy_of_free_electrons_eV": 4.06, "least_unscreened_plasma_energy_over_polarisations_eV": 3.79, "polarisation_of_plasmon_and_onset": "along c", "lowest_plasmon_eV": 12.58, "interband_onset_eV": null, "reflectance_percent": {"450 nm": 72, "550 nm": 69, "633 nm": 66, "650 nm": 65}, "permittivity_at_633_nm": {"ε1": 0.51, "ε2": 47}, "interband_ε2": {"0.5 eV": 70, "0.75 eV": 56, "1 eV": 42, "1.25 eV": 36, "1.5 eV": 41, "2 eV": 46, "3 eV": 20, "5 eV": 4.7}, "colour_CIELAB": {"L*": 86, "a*": -2, "b*": -2, "C*": 3}, "sunlight_absorbed_by_an_opaque_piece_percent": 33, "daylight_through_a_10_nm_film_percent": 8, "width_of_hyperbolic_range_eV": 0.0, "absorption_of_a_small_sphere_in_water_um2_per_um3": {"400 to 700 nm": 7.4, "700 to 1350 nm": 3.2}, "mean_interband_ε2_from_800_to_2500_nm": 47}, "structure": {"origin_choice": 2, "cell": {"a": 10.43, "c": 6.707}, "sites": [["Y", "4a", 0, 0.75, 0.125], ["Zn", "4b", 0, 0.25, 0.375], ["Zn", "8d", 0, 0, 0.5], ["Zn", "32i", 0.1216, 0.045, 0.1768]], "relaxed_in": "r²SCAN", "starting_structure": "a calculated one from the Open Quantum Materials Database"}, "ground_state": {"method": "r²SCAN", "program": "dft", "energy_above_hull_meV_per_atom": 0, "magnetic_order": "none"}, "notes_on_the_results": {"notes": ["The free electrons' plasma energy is 4.06 eV (3.8 across c and 4.5 along c). The plasmon is given for light polarised along c, where the crystal conducts best. That polarisation's ε₁ first rises through zero at 1.10 eV, but with an ε₂ of 38 that is too damped to count as a plasmon. The lowest zero that is sharp, or has little loss, is the plasmon at 12.58 eV.", "Up to 8 eV, the mean ε₂ of the transitions between bands has a local peak of 47 at 1.9 eV. For light polarised along c, the ε₂ of the transitions between bands is already over 1 at 0.3 eV, the lowest energy that is looked at, so no onset is given. A clear window, in which it stays under 1 just above the plasmon, is looked for only where the plasmon lies under 5 eV.", "At 633 nm, by axis, ε is 3.7 + 45i across c and −5.9 + 51i along c. Depending on the polarisation, it reflects 65% across c and 69% along c, a contrast of 5 points by the unrounded values.", "The absorption of a small sphere of it in water has no strong, clear peak between 0.5 and 5 eV, but rises to 62 μm² per μm³ by 5 eV. The sphere's plasmon needs ε₁ near −3.5 and a small ε₂.", "From 0.92 eV to 1.09 eV, ε₁ is negative for one polarisation and positive for another, and that is the widest of several such stretches. But to count as hyperbolic it has to be larger in size than ε₂ in both, and no such range is 0.05 eV wide. Within that stretch it comes nearest at 1.01 eV, where ε is 2.5 + 44i across c and −2.4 + 41i along c."]}, "run_times": {"this_property": ["r²SCAN single point with independent-particle optics (24 atoms, 180 k-points, 90-point k-mesh for the optics, 267 bands, k·p interpolation between the k-points): 71 s on 16 vCPUs (Intel Xeon)."]}}